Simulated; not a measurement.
{"formula": "LiSrAlF6", "space_group": "P-31c", "property": "Bader charges", "method": {"name": "r²SCAN, with Bader's analysis of the density", "program": "our DFT code", "known_error": "In our tests on over 100 crystals, our DFT code's and VASP's mean charges of an element differed by 0.01 e in the median, and by about 0.3 e at most, in perchlorates, where our DFT code's match a calculation with all the electrons."}, "notes": ["A Bader charge is not an oxidation state: in a salt it's usually smaller, and in an alloy it also counts how the atoms share the space.", "Our own script averages the atoms' charges, and gives any maximum of the density on a bond between two like atoms of a non-metal or metalloid to those atoms.", "The remaining notes are on the crystal's structure and ground state.", "The gap of a halide in r²SCAN is typically 25 to 35% too narrow, by our tests."], "structure": {"cell": {"a": 5.06, "c": 10.293}, "sites": [["Li", "2c", "1/3", "2/3", 0.25], ["Sr", "2b", 0, 0, 0], ["Al", "2d", "2/3", "1/3", 0.25], ["F", "12i", 0.029, 0.3862, 0.6491]], "relaxed_in": "r²SCAN", "starting_structure": "a calculated one from the Materials Project"}, "values": {"mean_charges_e": {"Li": 0.92, "Sr": 1.76, "Al": 2.64, "F": -0.89}, "mean_basin_volumes_Å3": {"Li": 2.9, "Sr": 17.4, "Al": 3.0, "F": 15.1}}, "ground_state": {"method": "r²SCAN", "program": "our DFT code", "energy_above_hull_meV_per_atom": 0, "magnetic_order": "none"}, "notes_on_the_results": {"notes": ["The remaining notes are on the crystal's structure and ground state.", "The crystal's relaxation began in space group P2_1/c with 36 atoms in the primitive cell, and ended within 0.03 Å of the higher symmetry of space group P-31c."]}, "run_times": {"this_property": ["Our DFT code, r²SCAN single point with Bader charges (18 atoms, 256 k-points): 15 s on 4 vCPUs (AMD EPYC)."]}}